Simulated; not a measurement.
{"material": "amorphous Zn₅₃Ga₃₉Sn₈ oxide", "nominal_atomic_percent": {"Ga": 17.14, "O": 56.04, "Sn": 3.52, "Zn": 23.3}, "how_its_cells_were_made": "The learned potential PET-MAD-S 1.6 cooled 6 melts of about 99 atoms (starting temperature 2700 to 3500 K) at 58 to 77 K/ps, with its pressure corrected to DFT's, to 45% of their starting temperature, and then to 300 K in a few ps. VASP, in r²SCAN+rVV10 without spin, then relaxed each glass's atoms and volume at 0 K. Springs kept the hot anions from pairing. So fast a quench leaves more disorder than a real glass has, and the composition may really crystallise or unmix.", "cell": "Number 1 of 6. One cell's values scatter about the glass's.", "atoms_in_the_cell": {"Ga": 18, "O": 57, "Sn": 3, "Zn": 24}, "structure": {"method": "A learned potential's quench, last relaxed in r²SCAN+rVV10 by our DFT code.", "cubic_cell_side_angstrom": 10.656, "positions_angstrom": {"Ga": [[5.55, 8.93, 3.84], [1.97, 5.06, 0.44], [7.15, 1.7, 2.1], [1.12, 4.86, 3.31], [8.58, 7.44, 10.52], [8.52, 4.78, 3.35], [3.2, 10.09, 1.87], [3.37, 4.46, 6.48], [6.49, 6.45, 1.49], [7.78, 4.1, 9.97], [2.23, 2.16, 1.98], [6.3, 1.21, 10.17], [0.62, 9.85, 3.7], [2.13, 10.02, 6.38], [3.22, 8.66, 9.59], [7.19, 6.5, 5.68], [2.4, 7.35, 5.34], [1.83, 0.67, 9.7]], "O": [[0.36, 0.88, 4.57], [5.9, 0.04, 4.16], [5.7, 2.66, 2.99], [6.67, 8.3, 2.53], [8.15, 5.93, 2.02], [6.74, 7.66, 0.04], [9.65, 8.41, 1.0], [9.7, 8.98, 3.98], [9.73, 4.7, 7.35], [6.47, 6.37, 7.47], [2.75, 0.89, 0.62], [8.93, 8.2, 8.81], [1.13, 6.86, 6.62], [4.34, 3.48, 5.22], [2.1, 6.32, 3.81], [5.08, 5.67, 2.49], [3.85, 6.18, 6.01], [0.4, 1.79, 1.82], [10.05, 2.02, 7.59], [8.89, 6.94, 6.11], [1.7, 9.02, 4.82], [0.07, 0.13, 9.92], [2.45, 6.74, 0.94], [4.03, 9.13, 0.46], [10.16, 4.83, 4.21], [8.35, 10.02, 6.52], [1.46, 5.03, 9.32], [1.63, 3.8, 6.52], [7.69, 0.36, 9.38], [1.4, 8.16, 9.62], [8.69, 5.73, 9.86], [3.2, 3.63, 0.8], [8.57, 3.1, 2.55], [6.99, 2.7, 0.41], [5.98, 0.44, 1.16], [0.39, 9.82, 7.0], [2.96, 0.98, 5.92], [3.46, 8.72, 6.35], [4.91, 1.67, 9.1], [3.28, 0.93, 3.07], [4.26, 4.2, 8.12], [1.29, 9.63, 1.98], [5.63, 9.3, 8.07], [8.47, 1.99, 5.27], [2.05, 3.29, 3.51], [6.06, 5.04, 0.02], [8.59, 0.42, 2.28], [3.87, 7.1, 8.76], [5.6, 1.38, 6.38], [1.84, 2.35, 9.03], [3.9, 8.73, 3.08], [9.6, 3.19, 9.94], [0.55, 4.79, 1.55], [6.03, 7.89, 5.3], [7.3, 3.56, 8.24], [7.21, 4.97, 4.71], [2.84, 10.23, 8.54]], "Sn": [[4.53, 1.52, 4.57], [4.95, 7.7, 7.07], [0.44, 3.58, 8.32]], "Zn": [[5.15, 3.84, 1.33], [8.68, 6.31, 8.02], [9.57, 1.73, 3.58], [5.97, 9.23, 0.8], [9.87, 0.67, 6.24], [5.45, 4.47, 4.01], [7.54, 9.48, 8.2], [1.81, 6.66, 8.37], [3.51, 6.9, 2.53], [9.28, 1.36, 9.26], [8.53, 3.2, 6.75], [10.27, 0.09, 1.15], [5.31, 5.64, 9.04], [4.57, 0.26, 7.71], [7.19, 0.52, 5.57], [0.89, 7.92, 0.94], [10.02, 3.3, 1.15], [1.63, 2.3, 5.18], [10.51, 5.69, 5.87], [5.67, 2.88, 7.58], [8.47, 9.01, 2.57], [3.56, 3.0, 9.57], [9.68, 8.69, 5.89], [10.61, 9.16, 8.77]]}}, "density": {"method": "The volume that VASP's r²SCAN+rVV10 gave after the learned potential's quench.", "known_error": "It was 4% from the measured density (root mean square) in 45 oxide glasses and dense films.", "g_per_cm3": 5.62}, "thermal_conductivity": {"method": "Calculated by the harmonic theory of Allen and Feldman, in r²SCAN+rVV10 without spin, by our plane-wave PAW DFT code. That relaxed the cell's atoms again at its volume, to 0.003 eV/Å, and found its force constants by perturbation theory, at 500 eV and Γ. They were interpolated to 4×4×4 wavevectors, with the long-ranged forces of the Born charges. A mode's diffusivity sums its couplings to the others by the heat flux, and we gave that sum's delta function a Gaussian's standard deviation of 0.99 meV, which is four spacings of the lower half of the modes. The modes have Bose–Einstein statistics, and the structure is frozen at every temperature. Anharmonicity, the long free paths of sound waves, any electrons' heat and a film's interfaces are left out.", "known_error": "It usually reads low, and it failed its check on films. For about 55 bulk oxide glasses at room temperature, it gave a median 0.8 of the measured value, and 0.65 to 1.1 for eight in ten. About a quarter of those were measured as diffusivities, which we multiplied by our own heat capacities. For 19 oxide and nitride films the median was 0.8 too, but that range was 0.5 to 1.6, and it predicted the changes between one laboratory's films no better than assuming none. In–Zn and In–Ga–Zn oxides read 0.45 to 0.75, and no oxide of Hf or Zr could be checked. Other temperatures are nearly unchecked, and the cold values can be much lower still, as Si₃N₄'s was at 100 K.", "at_300_k_w_per_m_k": 0.823, "along_x_y_and_z_at_300_k_w_per_m_k": [0.82, 0.845, 0.805], "by_temperature_w_per_m_k": {"100 K": 0.483, "150 K": 0.625, "200 K": 0.718, "250 K": 0.78, "300 K": 0.823, "400 K": 0.875, "500 K": 0.903, "600 K": 0.92}}, "dielectric_response": {"method": "Perturbation theory in r²SCAN+rVV10 by our DFT code, on a shifted 2×2×2 mesh, with the ions' part from the harmonic modes at Γ. One soft mode can dominate that part in a cell.", "known_error": "These weren't themselves checked against measurements. In 356 oxide cells both constants were a median 2% above those of a method in VASP, whose static constant erred by about 25% against measured oxides. That one was 1.6 to 1.8 times too high for five of nine films with much La or Zr, and only 0.4 to 0.6 of the four highest measured constants, those of Nb₂O₅, SrTa₂O₆, LaLuO₃ and a bismuth borate.", "electronic_dielectric_constant": 3.94, "static_dielectric_constant": 12.3, "mean_born_charges_e": {"Ga": 2.92, "O": -2.03, "Sn": 4.03, "Zn": 2.12}}, "run_times": ["r²SCAN+rVV10 relaxation, perturbation theory with a field and Allen–Feldman sums in our DFT code (102 atoms): 577 s on 16 vCPUs (AMD EPYC)."]}